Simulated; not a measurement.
{"formula": "V4AlSiC2", "space_group": "P-6m2", "property": "Bader charges", "method": {"name": "r²SCAN, with Bader's analysis of the density", "program": "our DFT code", "known_error": "In our tests on over 100 crystals, our DFT code's and VASP's mean charges of an element differed by 0.01 e in the median, and by about 0.3 e at most, in perchlorates, where our DFT code's match a calculation with all the electrons."}, "notes": ["Sites are numbered by element in the order of the structure's list, and are given only where an element's atoms differ by 0.05 e or more.", "A Bader charge is not an oxidation state: in a salt it's usually smaller, and in an alloy it also counts how the atoms share the space.", "Our own script averages the atoms' charges, and gives any maximum of the density on a bond between two like atoms of a non-metal or metalloid to those atoms.", "Electrons between the atoms, as in an electride, count as an atom's unless the density has a maximum there."], "values": {"mean_charges_e": {"V": 1.14, "Al": -0.28, "Si": -0.79, "C": -1.75}, "charges_of_unlike_sites_e": {"V1": 1.25, "V2": 1.03}, "mean_basin_volumes_Å3": {"V": 9.5, "Al": 16.7, "Si": 16.8, "C": 10.4}}, "structure": {"cell": {"a": 2.914, "c": 12.525}, "sites": [["V", "2g", 0, 0, 0.3482], ["V", "2h", "1/3", "2/3", 0.1707], ["Al", "1a", 0, 0, 0], ["Si", "1d", "1/3", "2/3", 0.5], ["C", "2i", "2/3", "1/3", 0.258]], "relaxed_in": "r²SCAN", "starting_structure": "a calculated one, made by putting other elements into a structure from the Materials Project or the Crystallography Open Database and relaxing it with the learned potential PET-OMat"}, "ground_state": {"method": "r²SCAN", "program": "our DFT code", "energy_above_hull_meV_per_atom": 28, "magnetic_order": "none"}, "run_times": {"this_property": ["Our DFT code, r²SCAN single point with Bader charges (8 atoms, 1,156 k-points): 22 s on 4 vCPUs (AMD EPYC)."]}}